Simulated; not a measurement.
{"formula": "CuInTe2", "space_group": "I-42d", "property": "the elastic constants, and the bulk, shear and Young's moduli", "method": {"name": "small strains, starting from the crystal as relaxed in revPBE+D3", "program": "our DFT code", "run_in": "revPBE+D3", "as_run": ["Our DFT code strained the relaxed crystal, in revPBE+D3."], "in_general": "The cell is strained slightly along each independent direction, its atoms are relaxed, and the elastic constants are read from the stresses, in the ground state's own method and magnetic order. The moduli are Hill's means for a dense polycrystal at 0 K. They say how a perfect crystal gives at first, and nothing of when it yields or breaks. Our DFT code, VASP or ABINIT gives the forces and stresses, and our own scripts fit the constants to them. Outside our DFT code they also relax the atoms, and they correct VASP's stress for its cutoff."}, "notes": ["Our DFT code strained the relaxed crystal, in revPBE+D3."], "structure": {"cell": {"a": 6.173, "c": 12.369}, "sites": [["Cu", "4a", 0, 0, 0], ["In", "4b", 0, 0, 0.5], ["Te", "8d", 0.2144, 0.25, 0.125]], "relaxed_in": "revPBE+D3", "starting_structure": "a measured one from the Crystallography Open Database"}, "values": {"bulk_modulus_in_GPa": 51, "shear_modulus_in_GPa": 19, "Young's_modulus_in_GPa": 51}, "notes_on_the_results": {"notes": ["Elastic constants in GPa (atoms relaxed under strains of about 1%, x along a and y in the plane of a and b): C₁₁ = 66.6, C₁₂ = 44.1, C₁₃ = 43.3, C₃₃ = 65.9, C₄₄ = 27.0, C₆₆ = 27.6.", "A polycrystal, by Hill's mean: bulk modulus 51.2 GPa, shear modulus 19.2 GPa, Young's modulus 51.2 GPa, Poisson's ratio 0.33."]}, "run_times": {"this_calculation": ["Our DFT code, revPBE+D3 relaxation in a fixed cell for the elastic constants, 4 runs (8 atoms, 11×11×11 k-mesh): from 2.0 min (6 steps) to 4.1 min (5 steps) on 16 vCPUs, summing to 12 min."]}}